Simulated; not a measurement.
{"material": "amorphous Sc₀.₈La₀.₂O₁.₅ on GaN", "family": "amorphous insulators on GaN and silicon carbide", "design": {"channel": "GaN", "host": "Sc", "guest": "La", "share": 0.2, "nitrogen": 0}, "what": "band alignment of amorphous Sc₀.₈La₀.₂O₁.₅ on GaN(0001)", "method": "The line-up is the mean of 10 stacks in r²SCAN, and the insulator's edges are the median of 6 vibrating cells in dielectric-dependent PBE0. All were quenched with the learned potential PET-MAD. The channel's edges are HSE06's, with spin–orbit coupling. The code is our DFT code, but for the channel's lattice and spin–orbit shift and the permittivity, which are VASP's. The interfaces are abrupt, with no interlayer. A stack has a gap if r²SCAN gives it over 0.3 eV at its one k-point. The others are averaged in, and the barriers are unsound if they are the majority. VASP is version 6.6.1, in our patched build r9 for the channel, and our patched build r10 for the permittivity. Stacks and cells of the glass are tested by their structures, with limits of our own, and those that fail are left out of the means. A stack fails if no chain of bonds leads through its insulator, if it holds a molecule of N₂, or if it partly crystallised. A cell of the glass fails for either of the last two reasons, and also counts as partly crystallised if neighbouring cations' bond-order vectors q₆ overlap by over 0.5 on average. One with a bond between two anions is also run in r²SCAN on 2×2×2 k-points, and fails unless it has a gap of at least 0.5 eV there. Any that fail several tests are counted under only one. The method's own check against measurements was made without these tests. PET-MAD gives forces in two ways, as the gradient of its energy and by a quicker direct prediction, which needn't agree with it. The glass alone was quenched with the gradient. The stacks, and the glasses in the method's own check against measurements, were quenched with the direct forces. On average, the middles of the stacks' films are 86% as dense as the glass. The optical permittivity is from r²SCAN in VASP.", "check_against_measurements": {"summary": "Barriers for holes were compared with 18 photoemission values from three groups, mostly of simple oxides on GaN. A change of insulator within one group's values was 0.63 eV off, against 1.03 eV for predicting no change, but among the metal oxides alone it was hardly better than predicting no change. Barriers for electrons failed the same check (1.6 eV off, no better than no change), and oxynitrides, the interface's own dipole and the other properties are unchecked.", "properties": {"barrier for holes": {"bar": "missed, with an error in a change of 0.63 eV, where 0.5 was allowed and predicting no change gives 1.03", "least_change_taken_as_resolved": "0.65 eV"}}, "failed": {"barrier for electrons": "an error in a change of 1.63 eV, against a bar of 0.50 and 1.60 for predicting no change"}}, "known_limit": "Against 12 measured cases on GaN and SiC, ten of this method's conduction edges were within about 0.8 eV, as often high as low. MgO's was about 3 eV too low, and that of an oxide of Al and Ti 1.5 eV too high. So a change in the barrier for electrons between insulators was no better than predicting none.", "caveats": ["By our own rule, a cell is partly crystallised if its cations' strongest Bragg peak is over half a perfect crystal's. Glassy ones have 0.15 to 0.4 of it, and some lie between.", "The hybrid's gaps of these glasses can miss those of real films by about 2 eV either way. Silica's is 9.9 eV against a measured 8.9 (Afanas'ev and Stesmans, 2000), and MgO's barriers on GaN are 2.3 eV for holes and 0.1 for electrons, against a measured 1.2 and 2.8 (Supardan and colleagues, 2019)."], "percent_of_stacks_with_a_gap": 100.0, "channel_gap_ev": 3.154, "values": {"electron_barrier_ev": 1.506, "hole_barrier_ev": 0.999, "insulator_gap_ev": 5.659, "density_g_cm3": 4.271, "optical_permittivity": 4.143}, "standard_errors_of_sampling": {"electron_barrier_ev": 0.1, "hole_barrier_ev": 0.077, "insulator_gap_ev": 0.052, "density_g_cm3": 0.017, "optical_permittivity": 0.029}, "tests_of_the_structures": {"stacks": {"calculated": 10, "passed": 10}, "cells_of_the_glass": {"calculated": 6, "passed": 6}}, "definitions": "The barrier for holes is the channel's valence edge less the insulator's, and that for electrons is the insulator's conduction edge less the channel's. By our own rule, the glass's valence edge passes over one filled level for every 20 anions, which in oxides usually puts it 0.2 to 0.7 eV under the highest, and with nitrogen can put it further. Its conduction edge passes over up to as many empty levels that are spread over fewer than ten atoms.", "run_times": ["r²SCAN and HSE06 on the channel's crystal in our DFT code (4 atoms): 11 s on 16 vCPUs (Intel Xeon).", "melt and quench of the insulator on the channel with PET-MAD, 10 runs (287 atoms): 689 to 2,045 s each on 16 vCPUs (AMD EPYC, Intel Xeon).", "r²SCAN relaxation of the stack in our DFT code, 10 runs (377 atoms): 352 to 1,118 s each on 16 vCPUs (AMD EPYC, Intel Xeon).", "melt, quench and vibrations of the glass with PET-MAD, on its energy's gradient, 6 runs (100 atoms): 3,072 to 4,235 s each on 4 vCPUs (AMD EPYC).", "r²SCAN relaxation of the glass in our DFT code, 6 runs (100 atoms): 103 to 663 s each on 16 vCPUs (AMD EPYC, Intel Xeon).", "levels of the glass in our DFT code, once with HSE06 and twice with dielectric-dependent PBE0, 6 runs (100 atoms): 262 to 546 s each on 16 vCPUs (AMD EPYC, Intel Xeon)."]}